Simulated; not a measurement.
{"formula": "Ag5NpCl12", "space_group": "P-1", "property": "magnetic ground state among collinear orders", "method": {"name": "r²SCAN+rVV10", "program": "dft", "known_error": "On compounds of Ce, Yb and the actinides in our tests, it told rightly whether a magnet has a net moment or is an antiferromagnet in 29 of 41, and gave moments to 30 of 43 that have no magnetic order."}, "notes": ["The moments are spins alone, and a site's is that within a sphere whose radius is about 0.4 of its atom's shortest bond.", "A label such as Ag1 counts that element's sites, in the structure's order.", "A partly filled 5f shell has several states in r²SCAN, and a calculation can end in one that is up to 0.1 eV per atom above the lowest, with another gap and another ranking of the magnetic orders.", "The moments on neptunium are the spins alone, without the orbital moment, which opposes the spin and is usually as large or larger. The real moments on neptunium, and their order, may be quite different, or they may vanish.", "r²SCAN puts the filled 5f levels of neptunium too high and the empty ones too low, so the real gap may be much wider than r²SCAN's, as it was by 1.5 to 2 eV in our tests of three dioxides."], "caution": "Some of these results are doubtful; see the notes after them.", "values": {"magnetic_order": "ferrimagnetic", "kind_of_order_is_decided_in_this_method": true, "net_moment_μB_per_formula_unit": 0.0, "site_moments_μB": {"Ag1": -0.38, "Ag3": -0.38, "Np": 2.87, "Cl1": -0.03, "Cl2": -0.25, "Cl4": -0.03, "Cl5": -0.25, "Cl6": -0.25}, "list_of_orders": [{"order": "spins opposed in none of the Ag3–Ag3 pairs at 3.65 Å, all at 3.91 Å and all of the Ag1–Np pairs at 6.16 Å", "energy_meV_per_magnetic_atom": 0.0}, {"order": "the ground state's order (spins opposed in none of the Ag3–Ag3 pairs at 3.65 Å, none at 3.91 Å and all of the Ag1–Np pairs at 6.16 Å)", "energy_meV_per_magnetic_atom": 0}, {"order": "spins opposed in all of the Ag3–Ag3 pairs at 3.65 Å, all at 3.91 Å and all of the Ag1–Np pairs at 6.16 Å", "energy_meV_per_magnetic_atom": 0.9}, {"order": "the ground state's order (spins opposed in none of the Ag3–Ag3 pairs at 3.65 Å, none at 3.91 Å and all of the Ag1–Np pairs at 6.16 Å) with another filling of the orbitals", "energy_meV_per_magnetic_atom": 183}]}, "structure": {"cell": {"a": 6.489, "b": 6.49, "c": 11.966, "alpha": 77.5, "beta": 87.56, "gamma": 64.44}, "sites": [["Ag", "1a", 0, 0, 0], ["Ag", "2i", 0.3367, 0.8376, 0.4993], ["Ag", "2i", 0.3345, 0.3325, 0.0003], ["Np", "1g", 0, 0.5, 0.5], ["Cl", "2i", 0.016, 0.7667, 0.632], ["Cl", "2i", 0.0313, 0.3433, 0.8776], ["Cl", "2i", 0.3239, 0.1314, 0.6324], ["Cl", "2i", 0.3114, 0.5589, 0.368], ["Cl", "2i", 0.3014, -0.0095, 0.1248], ["Cl", "2i", 0.3657, 0.6755, 0.8754]], "relaxed_in": "r²SCAN+rVV10", "starting_structure": "a calculated one from the Alexandria database"}, "ground_state": {"method": "r²SCAN+rVV10", "program": "dft", "energy_above_hull_meV_per_atom": 24}, "notes_on_the_results": {"notes": ["By their coarse meshes of k-points, the list's energies can be several meV off.", "The crystal's relaxation moved far from the starting structure.", "No state is clearly lower than this one, of those found from 23 collinear starts. The list's distances and energies, per Np, are from rougher runs with fewer k-points, on the structure relaxed from parallel spins. With the two compared states relaxed and with the full k-points, this state lies 5.5 meV per Np below parallel spins. The list leaves out further states, from +1.5 up.", "Its bands and formation energy have no values with spin–orbit coupling, since the run with it ended with other moments than the run without, which may or may not be the coupling's doing.", "The sizes of their spin moments in μB with the coupling, and in brackets without it, are: Ag 0.01 to 0.38 (0.01 to 0.38), Np 2.73 (2.87), Cl 0.01 to 0.25 (0.03 to 0.25), net 5.86 (0.00) per formula unit."]}}